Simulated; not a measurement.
{"formula": "PbU2Se5", "space_group": "P2_1/c", "property": "Bader charges", "method": {"name": "r²SCAN+rVV10, with Bader's analysis of the density", "program": "our DFT code", "known_error": "In our tests on over 100 crystals, our DFT code's and VASP's mean charges of an element differed by 0.01 e in the median, and by about 0.3 e at most, in perchlorates, where our DFT code's match a calculation with all the electrons."}, "notes": ["Sites are numbered by element in the order of the structure's list, and are given only where an element's atoms differ by 0.05 e or more.", "A Bader charge is not an oxidation state: in a salt it's usually smaller, and in an alloy it also counts how the atoms share the space.", "Our own script averages the atoms' charges, and gives any maximum of the density on a bond between two like atoms of a non-metal or metalloid to those atoms.", "The values leave out spin–orbit coupling.", "The remaining notes are on the crystal's structure and ground state.", "A partly filled 5f shell has several states in r²SCAN, and a calculation can end in one that is up to 0.1 eV per atom above the lowest, with another gap and another ranking of the magnetic orders.", "The ground state's moments on uranium are the spins alone, without the orbital moments that spin–orbit coupling brings. The real moments on uranium, and their order, may be quite different, or they may vanish.", "r²SCAN puts the filled 5f levels of uranium too high and the empty ones too low, so the real gap may be much wider than r²SCAN's.", "r²SCAN+rVV10 can choose the wrong magnetic order, or give one to a crystal that really has none."], "caution": "The crystal's structure or ground state is in some doubt; see the notes after the results.", "structure": {"cell": {"a": 8.637, "b": 7.873, "c": 12.205, "beta": 90.48}, "sites": [["Pb", "4e", 0.0231, -0.0016, 0.316], ["U", "4e", 0.2552, 0.0832, 0.0088], ["U", "4e", 0.4991, 0.0181, 0.3204], ["Se", "4e", 0.0399, 0.6589, 0.4123], ["Se", "4e", 0.2697, 0.1987, 0.7799], ["Se", "4e", 0.2751, 0.6637, 0.6837], ["Se", "4e", 0.2809, 0.0392, 0.5002], ["Se", "4e", 0.4503, 0.6617, 0.402]], "relaxed_in": "r²SCAN+rVV10", "starting_structure": "a measured one from the Crystallography Open Database"}, "values": {"mean_charges_e": {"Pb": 1.03, "U": 1.98, "Se": -1.0}, "charges_of_unlike_sites_e": {"Se1": -0.95, "Se2": -1.05, "Se3": -0.99, "Se4": -1.01, "Se5": -0.99}, "mean_basin_volumes_Å3": {"Pb": 25.1, "U": 20.3, "Se": 28.4}}, "ground_state": {"method": "r²SCAN+rVV10", "program": "our DFT code", "energy_above_hull_meV_per_atom": 0, "magnetic_order": "antiferromagnetic"}, "notes_on_the_results": {"notes": ["The remaining notes are on the crystal's structure and ground state.", "Against the structure on which the magnetic orders were first compared, the lowest one's relaxation shifts atoms by up to 0.08 Å.", "The ground state's band edges weren't searched for again with spin–orbit coupling, so its gap with that may be too wide."]}, "run_times": {"this_property": ["Our DFT code, r²SCAN+rVV10 single point with Bader charges, with its SCF unconverged (64 atoms, 24 k-points, spin-polarised): 26 min on 16 vCPUs (Intel Xeon).", "Our DFT code, r²SCAN+rVV10 single point with Bader charges (64 atoms, 24 k-points, spin-polarised): 41 min on 32 vCPUs (AMD EPYC).", "Together these used 29 vCPU-hours."]}}